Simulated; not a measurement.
{"formula": "IBrCl", "space_group": "P1", "property": "band gap", "method": {"name": "HSE06, without phonons or spin–orbit coupling, but for the values that name the coupling", "program": "dft", "known_error": "In our tests on 150 semiconductors to which it gave 1 to 4 eV, HSE06 missed the measured gap by 0.3 eV on average, and was up to about 1 eV too narrow in ionic ones."}, "notes": ["The change that spin–orbit coupling makes to the gap is from HSE06 made self-consistent with it.", "In our tests on 16 gaps under 4 eV, HSE06 with the coupling was 0.2 eV narrower than measured on average, and it can be 1 eV narrower in an ionic crystal.", "Coordinates of k are in the reciprocal axes of the conventional cell."], "caution": "The crystal's structure or ground state is in some doubt; see the notes after the results.", "structure": {"cell": {"a": 4.244, "b": 7.109, "c": 7.765, "alpha": 77.76, "beta": 91.34, "gamma": 72.55}, "sites": [["I", "1a", 0, 0, 0], ["I", "1a", 0.148, 0.6915, 0.5378], ["Br", "1a", 0.0715, 0.3097, 0.7759], ["Br", "1a", 0.9341, 0.608, 0.2553], ["Cl", "1a", 0.4046, 0.7485, 0.834], ["Cl", "1a", 0.6584, 0.2021, 0.1801]], "relaxed_in": "r²SCAN+rVV10", "starting_structure": "a calculated one from the Open Quantum Materials Database"}, "values": {"band_gap_eV": 2.4, "gap_type": "direct", "valence_top_at": "zone-boundary point k = (0.5, 0.5, 0.5)", "conduction_bottom_at": "zone-boundary point k = (0.5, 0.5, 0.5)", "least_direct_gap_eV": 2.4, "band_gap_with_spin_orbit_eV": 2.19, "least_direct_gap_with_spin_orbit_eV": 2.19}, "ground_state": {"method": "r²SCAN+rVV10", "program": "dft", "energy_above_hull_meV_per_atom": 15, "band_gap_eV": 1.85, "band_gap_with_spin_orbit_eV": 1.67, "magnetic_order": "none"}, "notes_on_the_results": {"notes": ["The conduction bands are as low at the zone-boundary point k = (0.5, 0, 0), to within 0.01 eV.", "The remaining notes are on the crystal's structure and ground state.", "The crystal's relaxation moved far from the starting structure."]}, "run_times": {"this_property": ["HSE06 single point with band energies, 2 runs (6 atoms): 9 s (16 k-points, bands at 3 k-points) and 23 s (56 k-points, bands at 6 k-points) on 16 vCPUs (Intel Xeon).", "HSE06+SOC single point with band energies (6 atoms, 16 k-points, bands at 3 k-points): 89 s on 16 vCPUs (Intel Xeon).", "Together these used 32 vCPU-minutes."]}}